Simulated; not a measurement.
{"material": "amorphous Sn₆₀In₄₀ oxide", "family": "amorphous oxide semiconductors", "design": {"base": "Sn", "second": "In", "second_percent": 40, "third": null, "third_percent": 0, "fourth": null, "fourth_percent": 0}, "nominal_atomic_percent": {"In": 14.29, "O": 64.29, "Sn": 21.43}, "method": "One cell of this glass, which learned potentials quenched from the melt and DFT then relaxed. One cell's values scatter about the glass's. Springs kept the hot anions from pairing. So fast a quench leaves more disorder than a real glass has, and the composition may really crystallise or unmix. VASP then calculated the cells in r²SCAN+rVV10 at one k-point, without spin. A cell counts as relaxed if no force is over 0.15 eV/Å. A learned potential proposes how the ions follow a strain or a field, and directions in which it slides are pinned. That can leave one cell's modulus a fifth too high. The moduli are Voigt's averages, an upper bound. Neighbours are counted within 1.32 times the cation's usual distance to its three nearest anions, and their means are over the cations. The mean bond length averages each kind of bond's median. The formation energy is from the elements' crystals and molecules, whose runs had their own cutoff and k-meshes, with no correction. The electrons' responses are plain r²SCAN's. The spectrum is of independent electrons on a finer mesh, with the empty bands raised by HSE06's shift. Tauc's line is fitted where α is 30,000 to 200,000 per cm, and no gap is given where it ends well below the cells' lowest transitions. The index is at 633 nm, from ε∞ in a finite field, with that spectrum's dispersion.", "check_against_measurements": {"summary": "Against measurements on dense films and bulk glasses of oxides and oxynitrides, this method's mean error, and its root-mean-square error in a change, were: density 1% low and 5% (45 cases); Young's modulus 18% low and 21% (29 cases); index 1% high and 3% (34 cases); dielectric constant κ 3% low and 37% (76 cases); Tauc gap 13% low and 23% (31 cases, and 1 with no value). Over amorphous materials of all sorts, they were 1% high and 2% for 50 bond lengths, and 1% high and 13% for 53 coordination numbers. No formation energy or thermal conductivity was compared.", "properties": {"density": {"bar": "met", "least_change_taken_as_resolved": "12%"}, "Young's modulus": {"bar": "missed, with an error in a change of 21% (23% among films), against a bar of 11% and 64% for predicting no change", "least_change_taken_as_resolved": "26%"}, "refractive index": {"bar": "missed, with an error in a change of 4.1% among films, against a bar of 3.5% and 19% for predicting no change", "least_change_taken_as_resolved": "7%"}, "dielectric constant κ": {"bar": "missed, with an error in a change of 37% (45% among films), against a bar of 15% and 90% for predicting no change", "least_change_taken_as_resolved": "57%"}, "mean bond length": {"bar": "missed, with an error in a change of 2.7% among films, against a bar of 2% and 22% for predicting no change", "least_change_taken_as_resolved": "4%"}, "mean coordination number": {"bar": "missed, with an error in a change of 13% (15% among films), against a bar of 10% and 69% for predicting no change", "least_change_taken_as_resolved": "17%"}}}, "atoms_in_the_cell": {"In": 14, "O": 63, "Sn": 21}, "density_g_per_cm3": 6.609, "youngs_modulus_gpa": 113.988, "mean_coordination": 5.8, "mean_bond_length_angstrom": 2.109, "formation_energy_ev_per_atom": -1.772, "bulk_modulus_gpa": 111.591, "shear_modulus_gpa": 42.861, "failures": [], "structure_from_the_learned_potential": {"cubic_cell_side_angstrom": 10.881, "positions_angstrom": {"In": [[3.217, 4.407, 0.916], [9.08, 4.912, 10.241], [5.981, 2.198, 4.094], [1.863, 5.229, 8.212], [4.904, 4.595, 6.133], [8.108, 2.098, 1.431], [7.724, 8.352, 5.07], [8.318, 1.592, 8.832], [10.644, 10.511, 8.028], [9.042, 7.296, 1.667], [1.739, 7.261, 3.536], [4.172, 7.23, 9.583], [8.95, 1.471, 5.324], [10.698, 7.439, 6.877]], "O": [[10.741, 0.49, 4.6], [4.286, 2.919, 10.629], [4.064, 3.67, 7.878], [1.875, 1.342, 5.831], [5.121, 5.468, 10.092], [8.947, 3.652, 8.659], [4.818, 5.099, 2.07], [8.2, 10.465, 4.499], [3.298, 9.133, 5.4], [1.384, 3.295, 0.739], [9.291, 3.691, 5.618], [0.837, 7.083, 8.692], [9.628, 1.203, 7.294], [10.614, 5.953, 0.543], [1.697, 0.509, 8.603], [9.048, 8.655, 6.688], [4.028, 0.735, 7.728], [7.265, 6.004, 2.676], [3.686, 6.307, 7.642], [4.001, 8.888, 8.188], [3.53, 8.043, 2.949], [2.743, 0.192, 3.656], [9.344, 9.341, 9.252], [2.716, 8.62, 10.459], [8.213, 2.668, 3.472], [6.307, 8.003, 6.711], [6.204, 4.275, 4.497], [9.545, 3.552, 0.983], [9.193, 8.114, 3.508], [10.015, 5.237, 3.449], [1.565, 3.148, 8.83], [1.0, 6.511, 5.274], [4.104, 2.773, 5.208], [1.82, 5.629, 2.24], [5.332, 0.244, 4.974], [6.103, 1.887, 2.023], [4.367, 6.342, 5.042], [10.675, 8.616, 0.787], [2.479, 5.856, 10.321], [5.947, 8.426, 3.955], [3.482, 2.544, 2.309], [10.56, 5.337, 7.125], [0.886, 9.322, 6.792], [5.059, 10.762, 10.366], [7.997, 6.471, 0.141], [0.952, 3.358, 3.757], [1.93, 4.032, 6.386], [7.944, 9.174, 1.144], [9.747, 0.377, 1.873], [8.193, 6.127, 5.482], [8.57, 6.574, 8.449], [7.005, 1.986, 5.968], [7.907, 0.752, 10.713], [6.313, 1.956, 8.583], [6.215, 8.258, 9.67], [7.227, 10.439, 7.853], [4.986, 10.347, 1.946], [6.48, 4.69, 7.576], [7.061, 3.845, 10.809], [2.663, 0.631, 0.144], [10.432, 0.841, 10.017], [0.79, 9.09, 3.738], [5.474, 7.465, 1.193]], "Sn": [[6.061, 9.286, 0.525], [8.453, 4.997, 7.187], [9.834, 10.021, 3.427], [1.543, 10.306, 5.183], [4.399, 9.798, 3.771], [1.074, 7.372, 10.641], [4.474, 1.298, 0.987], [5.619, 3.684, 9.22], [6.361, 5.577, 0.794], [9.4, 10.238, 0.177], [2.705, 2.284, 7.351], [7.673, 8.449, 8.254], [5.885, 0.678, 6.966], [4.323, 7.823, 6.506], [8.109, 4.678, 4.05], [2.586, 2.196, 4.04], [0.293, 4.586, 5.312], [0.214, 4.381, 1.966], [3.312, 10.352, 9.34], [5.127, 6.762, 3.179], [1.238, 1.827, 10.279]]}}, "structure_relaxed_by_dft": {"cubic_cell_side_angstrom": 10.868, "positions_angstrom": {"In": [[3.211, 4.398, 0.917], [9.084, 4.904, 10.224], [5.968, 2.188, 4.091], [1.864, 5.222, 8.204], [4.881, 4.591, 6.124], [8.095, 2.1, 1.425], [7.716, 8.351, 5.059], [8.311, 1.583, 8.835], [10.621, 10.482, 8.004], [9.045, 7.271, 1.683], [1.738, 7.253, 3.527], [4.177, 7.228, 9.574], [8.941, 1.478, 5.314], [10.68, 7.428, 6.869]], "O": [[10.731, 0.499, 4.598], [4.281, 2.915, 10.615], [4.051, 3.669, 7.875], [1.869, 1.336, 5.829], [5.134, 5.469, 10.068], [8.936, 3.638, 8.648], [4.813, 5.094, 2.055], [8.182, 10.461, 4.485], [3.288, 9.114, 5.388], [1.384, 3.28, 0.741], [9.281, 3.685, 5.609], [0.84, 7.088, 8.681], [9.608, 1.192, 7.28], [10.622, 5.945, 0.543], [1.682, 0.493, 8.598], [9.041, 8.657, 6.679], [4.018, 0.746, 7.731], [7.255, 6.004, 2.677], [3.683, 6.294, 7.63], [3.992, 8.886, 8.168], [3.526, 8.031, 2.933], [2.741, 0.193, 3.643], [9.333, 9.32, 9.247], [2.71, 8.624, 10.445], [8.203, 2.671, 3.463], [6.297, 8.002, 6.694], [6.183, 4.273, 4.489], [9.546, 3.537, 0.972], [9.194, 8.102, 3.52], [9.993, 5.236, 3.433], [1.55, 3.144, 8.815], [0.986, 6.502, 5.261], [4.093, 2.763, 5.209], [1.827, 5.607, 2.251], [5.315, 0.235, 4.98], [6.095, 1.884, 2.02], [4.347, 6.336, 5.026], [10.671, 8.612, 0.785], [2.487, 5.855, 10.31], [5.944, 8.415, 3.94], [3.482, 2.545, 2.315], [10.548, 5.325, 7.131], [0.888, 9.301, 6.77], [5.054, 10.749, 10.348], [8.008, 6.459, 0.143], [0.942, 3.349, 3.754], [1.934, 4.032, 6.367], [7.943, 9.144, 1.15], [9.744, 0.377, 1.873], [8.18, 6.121, 5.477], [8.555, 6.57, 8.435], [6.993, 1.989, 5.963], [7.878, 0.726, 10.715], [6.306, 1.951, 8.58], [6.21, 8.25, 9.658], [7.212, 10.425, 7.863], [4.985, 10.338, 1.944], [6.468, 4.676, 7.559], [7.06, 3.835, 10.805], [2.658, 0.639, 0.15], [10.397, 0.849, 10.011], [0.793, 9.081, 3.722], [5.466, 7.464, 1.183]], "Sn": [[6.065, 9.287, 0.524], [8.438, 4.987, 7.181], [9.825, 10.011, 3.425], [1.542, 10.293, 5.17], [4.394, 9.781, 3.762], [1.079, 7.37, 10.628], [4.464, 1.298, 0.989], [5.614, 3.679, 9.21], [6.362, 5.578, 0.786], [9.391, 10.219, 0.184], [2.7, 2.284, 7.34], [7.662, 8.438, 8.244], [5.876, 0.678, 6.963], [4.317, 7.814, 6.496], [8.09, 4.672, 4.045], [2.577, 2.191, 4.038], [0.287, 4.582, 5.308], [0.216, 4.368, 1.966], [3.309, 10.344, 9.332], [5.121, 6.751, 3.17], [1.226, 1.82, 10.265]]}}, "run_times": ["melt and quench on the learned potential PET-MAD-S 1.6, 6 runs (98 atoms): 6,487 to 17,999 s each on 4 vCPUs (AMD EPYC).", "r²SCAN+rVV10 relaxation in VASP, 6 runs (98 atoms): 391 to 2,190 s each on 16 vCPUs (AMD EPYC, Intel Xeon).", "r²SCAN response to a field in VASP, 4 runs (98 atoms): 2,115 to 4,206 s each on 16 vCPUs (AMD EPYC).", "r²SCAN+rVV10 force constants in VASP, 4 runs (98 atoms): 833 to 1,812 s each on 16 vCPUs (AMD EPYC, Intel Xeon).", "r²SCAN+rVV10 elastic constants in VASP, 6 runs (98 atoms): 1,360 to 2,869 s each on 16 vCPUs (AMD EPYC, Intel Xeon).", "HSE06 levels in VASP, 4 runs (98 atoms): 225 to 320 s each on 16 vCPUs (AMD EPYC, Intel Xeon).", "r²SCAN optical spectrum in VASP, 4 runs (98 atoms): 1,188 to 1,958 s each on 16 vCPUs (AMD EPYC, Intel Xeon)."]}